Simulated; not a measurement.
{"material": "amorphous SiO₂/largely crystalline HfO₂ with an oxide layer of 75% Sc and 25% Ba", "family": "dipole layers between amorphous silica and largely crystalline hafnia", "design": {"dopant": "Ba", "codopant": "Sc", "share": 75}, "added_cations_1e14_per_cm2": {"Ba": 1.81, "Sc": 5.44}, "method": "Learned potentials made this structure. NEP89 quenched the two films, and PET-MAD relaxed them, and then, with every mass set to 25 u, melted the middle of the stack at 5000 K, held it at 3200 K for 4.5 ps, cooled it to 1400 K in 9 ps and then to 100 K, and relaxed it. r²SCAN at 500 eV (PAW, Γ point, dipole correction) then relaxed it for up to 12 steps, towards 0.12 eV/Å. Atoms tagged 0 stayed where the potentials put them, and those tagged 2 moved as one body. The undoped stacks' and crystalline oxides' values were calculated beforehand in the DFT code, with the same PAW files. A threshold shift is the vacuum step of a blank, which is the same stack with a layer of HfO₂, less this stack's.", "check_against_measurements": "This method missed its check: for six elements, differences between mean shifts were 0.32 V off, where 0.25 was allowed and predicting no change gives 0.44. That supports a large change's direction, and not its size. The other quantities are unchecked. No measured shift was compared for Ba. Measured with Sc alone, in other stacks: −0.05 V for a whole film of its oxide, with fixed charge taken out (Adachi et al., ECS Transactions 11(4), 157, 2007).", "limits": "There is no silicon channel, gate metal or fixed charge, and the layer was put at the interface by hand. The potentials have no explicit long-range electrostatics. PET-MAD's energies favour large dipoles more than r²SCAN's do, so it probably exaggerates differences between layers. The slab's free faces can set its gap. The melt's height is fixed by an assumed volume for each oxide, which the added thickness mostly repeats.", "note": "This is one small glass. Its step scatters from glass to glass by 0.6 to 1.2 V, depending on the layer, so only the mean of many is a prediction. A state's shares are as the DFT code divides it among the atoms, and another division would give other shares.", "zero_of_the_shifts": "The blank only adds HfO₂ to HfO₂, which should shift nothing, yet its vacuum step lies 0.26 ± 0.05 V from that of the stack with no layer, for an unknown cause. So the zero of these shifts is unsure by about that much, and those from the blank were mostly more negative than the measured ones.", "threshold_shift_of_all_cells_V": {"mean": -0.555, "standard_error": 0.081, "cells": 128, "mean_from_the_stack_with_no_layer": -0.291}, "r2SCAN": {"vacuum_step_hafnia_less_silica_eV": -1.474, "slab_gap_eV": 4.186, "highest_filled_state_shares": {"O": 0.94, "Si": 0.03, "Hf": 0.01, "Sc": 0.02, "Ba": 0.0}, "lowest_empty_state_shares": {"O": 0.4, "Si": 0.0, "Hf": 0.59, "Sc": 0.02, "Ba": 0.0}, "threshold_shift_V": -0.114, "largest_force_left_eV_per_angstrom": 0.066, "dopants": {"Ba": {"effective_coordination_number": 5.19, "oxygen_bond_angstrom": 2.759, "share_of_its_oxygens_on_Si": 0.62, "share_of_its_oxygens_on_Hf": 0.46}, "Sc": {"effective_coordination_number": 4.68, "oxygen_bond_angstrom": 2.056, "share_of_its_oxygens_on_Si": 0.5, "share_of_its_oxygens_on_Hf": 0.54}}, "Si_O_Si_bridges": 40, "oxygens_on_one_Si": 15, "O_O_bonds": 0}, "structure_from_the_learned_potentials": {"cell_angstrom": [10.5, 10.5, 29.0], "elements": "O Si O O Si O O O O O O O Si Si O O Si Si O O Si O O O O O O Si Si O Si Si O Si Si Si O Si O O O Si Si O O O O O Si Si O O Si Si O O O O O O Si O O O O Si O O O O Si O O O O Hf O O Hf O O O O O O O Hf O O O O O O Hf O O O O Hf O O O Hf Hf O O Hf Hf O O O O O O O O Hf O Hf O Hf Hf O Hf O Hf O Hf O Hf Hf O Hf O O Hf O Hf Hf O O Hf O Hf O Sc Ba O Sc O Sc O O Sc Ba O O O O Sc Sc O O", "tags": "1110101000100111000001001001111110110001010111110001001000010100101100101222221122111122212121221122121111222111111212221222212121112121222112111111111111111111111", "positions_angstrom": [[2.454, 2.589, 9.977], [5.437, 3.739, 15.259], [8.01, 4.943, 11.548], [10.174, 3.996, 5.284], [5.406, 2.144, 11.471], [6.128, 1.006, 5.761], [5.384, 1.494, 10.008], [4.032, 7.667, 8.385], [0.287, 7.834, 7.599], [8.171, 8.088, 7.949], [4.344, 1.613, 12.517], [9.475, 1.37, 5.675], [5.433, 10.312, 6.656], [2.851, 3.986, 9.455], [9.876, 8.787, 9.936], [8.749, 10.436, 12.184], [9.619, 8.668, 8.349], [2.504, 10.096, 6.917], [2.319, 4.42, 5.662], [2.261, 8.677, 6.115], [0.765, 8.012, 6.055], [7.025, 6.937, 10.05], [1.303, 0.606, 6.544], [10.314, 9.224, 5.444], [7.605, 7.341, 12.616], [5.412, 8.695, 6.338], [7.575, 3.194, 5.585], [9.394, 4.111, 11.46], [3.007, 8.829, 12.202], [3.139, 4.569, 12.768], [7.035, 6.306, 11.545], [8.233, 1.252, 11.448], [10.126, 4.281, 9.982], [4.936, 7.294, 7.081], [4.696, 4.755, 12.46], [10.236, 4.236, 14.48], [6.409, 2.52, 7.888], [6.594, 1.3, 8.949], [6.242, 6.45, 7.528], [2.547, 5.302, 10.222], [8.523, 5.543, 8.507], [0.6, 8.28, 10.888], [10.264, 0.127, 6.328], [7.95, 1.145, 9.815], [10.441, 4.432, 12.75], [1.028, 3.329, 14.937], [5.466, 6.077, 11.909], [2.766, 7.331, 12.697], [9.132, 2.937, 5.992], [0.816, 5.0, 5.916], [6.099, 10.469, 8.139], [1.759, 7.743, 9.855], [6.217, 2.586, 6.262], [9.75, 4.507, 8.381], [0.118, 7.065, 11.789], [9.269, 3.171, 7.596], [0.504, 5.069, 7.514], [4.152, 6.164, 6.204], [0.719, 6.55, 5.351], [3.816, 8.962, 10.754], [3.755, 4.588, 6.435], [5.506, 4.476, 13.85], [2.544, 9.824, 8.509], [3.454, 4.271, 7.998], [1.44, 9.434, 11.777], [7.463, 6.754, 8.52], [5.158, 3.724, 11.259], [6.849, 1.76, 12.143], [3.888, 0.28, 6.515], [4.923, 3.544, 5.936], [3.085, 8.54, 9.369], [9.679, 10.195, 7.791], [9.107, 0.811, 19.903], [2.724, 2.49, 21.696], [10.498, 2.482, 21.891], [4.128, 7.732, 22.187], [2.756, 0.733, 23.648], [8.008, 0.734, 23.648], [2.558, 6.006, 19.454], [1.301, 0.516, 19.313], [10.492, 5.978, 21.896], [8.002, 4.233, 23.662], [6.718, 9.814, 14.608], [8.962, 2.708, 17.974], [3.888, 9.434, 18.067], [1.541, 7.798, 19.144], [9.375, 4.229, 22.187], [2.752, 4.23, 23.657], [0.317, 0.727, 23.706], [8.933, 5.784, 17.822], [2.716, 5.976, 21.699], [6.541, 4.489, 16.285], [7.965, 5.976, 21.701], [7.92, 6.081, 19.618], [7.975, 2.492, 21.701], [10.499, 9.477, 21.888], [6.25, 2.345, 17.975], [3.786, 0.759, 20.107], [1.466, 2.481, 23.279], [8.005, 7.73, 23.652], [9.185, 9.436, 17.976], [5.564, 7.736, 23.716], [5.202, 7.839, 18.244], [10.142, 0.855, 17.869], [3.929, 7.711, 20.06], [9.102, 4.296, 20.07], [4.128, 4.233, 22.186], [6.717, 2.484, 23.284], [5.245, 9.481, 21.895], [4.074, 3.832, 16.14], [6.605, 0.75, 19.936], [6.617, 7.671, 19.609], [9.066, 7.737, 20.117], [1.321, 4.255, 19.967], [6.451, 9.685, 17.984], [0.314, 7.73, 23.711], [4.948, 4.033, 18.11], [5.568, 0.733, 23.709], [9.38, 7.728, 22.184], [5.561, 4.233, 23.715], [7.909, 9.507, 19.601], [4.134, 0.735, 22.183], [2.753, 7.729, 23.654], [6.712, 5.982, 23.287], [5.249, 2.485, 21.894], [7.636, 2.505, 19.576], [5.241, 5.984, 21.9], [2.551, 9.423, 19.611], [2.722, 9.48, 21.698], [10.452, 4.343, 18.47], [7.664, 9.37, 16.337], [3.579, 2.259, 18.008], [1.465, 9.477, 23.279], [1.38, 5.573, 17.816], [7.974, 9.48, 21.699], [2.34, 2.388, 19.618], [0.311, 4.228, 23.713], [9.385, 0.729, 22.181], [6.715, 9.481, 23.281], [0.983, 2.68, 17.98], [1.026, 0.623, 16.489], [1.461, 5.977, 23.283], [8.582, 0.718, 16.328], [2.245, 2.25, 16.199], [3.393, 1.233, 15.098], [1.766, 5.841, 11.978], [1.826, 1.749, 12.348], [6.602, 4.466, 19.329], [8.173, 8.956, 13.401], [8.837, 3.515, 14.863], [4.934, 0.533, 14.106], [6.682, 7.406, 16.789], [3.853, 4.1, 19.867], [7.752, 2.507, 16.171], [0.697, 7.7, 16.541], [3.712, 9.7, 13.316], [4.222, 6.034, 18.081], [8.816, 8.129, 15.263], [9.294, 2.487, 11.623], [5.112, 0.705, 18.562], [8.063, 6.056, 16.002], [6.016, 2.216, 15.115], [10.075, 5.685, 15.19]]}, "structure_after_r2SCAN": {"cell_angstrom": [10.5, 10.5, 29.0], "elements": "O Si O O Si O O O O O O O Si Si O O Si Si O O Si O O O O O O Si Si O Si Si O Si Si Si O Si O O O Si Si O O O O O Si Si O O Si Si O O O O O O Si O O O O Si O O O O Si O O O O Hf O O Hf O O O O O O O Hf O O O O O O Hf O O O O Hf O O O Hf Hf O O Hf Hf O O O O O O O O Hf O Hf O Hf Hf O Hf O Hf O Hf O Hf Hf O Hf O O Hf O Hf Hf O O Hf O Hf O Sc Ba O Sc O Sc O O Sc Ba O O O O Sc Sc O O", "tags": "1110101000100111000001001001111110110001010111110001001000010100101100101222221122111122212121221122121111222111111212221222212121112121222112111111111111111111111", "positions_angstrom": [[2.354, 2.574, 9.898], [5.402, 3.861, 15.051], [7.915, 4.915, 11.47], [10.174, 3.996, 5.284], [5.307, 2.138, 11.383], [6.128, 1.006, 5.761], [5.345, 1.433, 9.959], [4.032, 7.667, 8.385], [0.287, 7.834, 7.599], [8.171, 8.088, 7.949], [4.231, 1.588, 12.401], [9.475, 1.37, 5.675], [5.433, 10.312, 6.656], [2.796, 3.971, 9.417], [9.889, 8.828, 9.932], [8.68, 10.46, 12.13], [9.619, 8.668, 8.349], [2.504, 10.096, 6.917], [2.319, 4.42, 5.662], [2.261, 8.677, 6.115], [0.765, 8.012, 6.055], [7.068, 7.001, 10.055], [1.303, 0.606, 6.544], [10.314, 9.224, 5.444], [7.438, 7.201, 12.704], [5.412, 8.695, 6.338], [7.575, 3.194, 5.585], [9.323, 4.128, 11.41], [3.03, 8.837, 12.192], [3.045, 4.582, 12.658], [6.943, 6.276, 11.498], [8.163, 1.298, 11.442], [10.106, 4.276, 9.972], [4.936, 7.294, 7.081], [4.581, 4.769, 12.273], [10.196, 4.318, 14.333], [6.409, 2.52, 7.888], [6.594, 1.3, 8.949], [6.242, 6.45, 7.528], [2.458, 5.298, 10.149], [8.523, 5.543, 8.507], [0.6, 8.358, 10.906], [10.264, 0.127, 6.328], [7.946, 1.192, 9.808], [10.402, 4.523, 12.628], [1.01, 3.448, 14.765], [5.34, 6.07, 11.667], [2.756, 7.328, 12.634], [9.132, 2.937, 5.992], [0.816, 5.0, 5.916], [6.099, 10.469, 8.139], [1.759, 7.764, 9.896], [6.217, 2.586, 6.262], [9.75, 4.507, 8.381], [0.073, 7.187, 11.843], [9.269, 3.171, 7.596], [0.504, 5.069, 7.514], [4.152, 6.164, 6.204], [0.719, 6.55, 5.351], [3.836, 8.981, 10.745], [3.755, 4.588, 6.435], [5.476, 4.509, 13.604], [2.544, 9.824, 8.509], [3.454, 4.271, 7.998], [1.471, 9.493, 11.781], [7.463, 6.754, 8.52], [4.996, 3.697, 11.09], [6.752, 1.801, 12.091], [3.888, 0.28, 6.515], [4.923, 3.544, 5.936], [3.09, 8.546, 9.37], [9.679, 10.195, 7.791], [9.064, 1.027, 19.665], [2.666, 2.712, 21.451], [10.44, 2.704, 21.645], [4.07, 7.953, 21.941], [2.698, 0.955, 23.402], [7.95, 0.956, 23.402], [2.508, 6.222, 19.203], [1.254, 0.728, 19.105], [10.434, 6.2, 21.65], [7.944, 4.454, 23.416], [6.698, 9.891, 14.426], [8.912, 2.912, 17.732], [3.853, 9.655, 17.828], [1.504, 8.018, 18.876], [9.317, 4.451, 21.941], [2.694, 4.452, 23.411], [0.259, 0.949, 23.46], [8.888, 5.982, 17.596], [2.657, 6.198, 21.454], [6.525, 4.649, 16.02], [7.907, 6.198, 21.455], [7.875, 6.3, 19.371], [7.917, 2.714, 21.455], [10.44, 9.698, 21.642], [6.2, 2.565, 17.762], [3.738, 0.975, 19.869], [1.408, 2.703, 23.033], [7.947, 7.951, 23.406], [9.158, 9.613, 17.766], [5.505, 7.958, 23.471], [5.156, 8.055, 18.017], [10.091, 1.043, 17.655], [3.88, 7.933, 19.814], [9.055, 4.51, 19.824], [4.07, 4.455, 21.94], [6.659, 2.706, 23.038], [5.186, 9.703, 21.649], [4.043, 4.012, 15.92], [6.565, 0.964, 19.7], [6.562, 7.887, 19.388], [9.017, 7.951, 19.874], [1.263, 4.485, 19.724], [6.413, 9.887, 17.746], [0.255, 7.952, 23.466], [4.9, 4.256, 17.887], [5.51, 0.955, 23.463], [9.322, 7.949, 21.938], [5.503, 4.454, 23.47], [7.862, 9.71, 19.368], [4.076, 0.956, 21.937], [2.695, 7.951, 23.408], [6.654, 6.204, 23.041], [5.191, 2.707, 21.648], [7.595, 2.728, 19.334], [5.183, 6.206, 21.654], [2.507, 9.638, 19.363], [2.664, 9.702, 21.452], [10.41, 4.558, 18.217], [7.659, 9.524, 16.152], [3.531, 2.466, 17.792], [1.406, 9.699, 23.033], [1.357, 5.772, 17.565], [7.916, 9.702, 21.454], [2.281, 2.601, 19.39], [0.252, 4.45, 23.467], [9.327, 0.951, 21.936], [6.657, 9.703, 23.035], [0.929, 2.873, 17.759], [0.995, 0.77, 16.308], [1.403, 6.198, 23.037], [8.55, 0.875, 16.124], [2.228, 2.386, 16.026], [3.36, 1.326, 14.962], [1.691, 5.886, 11.882], [1.703, 1.799, 12.255], [6.554, 4.694, 19.084], [8.079, 8.922, 13.244], [8.823, 3.537, 14.62], [4.906, 0.598, 14.001], [6.667, 7.574, 16.608], [3.801, 4.319, 19.631], [7.704, 2.647, 15.968], [0.723, 7.889, 16.231], [3.744, 9.639, 13.35], [4.186, 6.247, 17.84], [8.798, 8.252, 15.075], [9.229, 2.518, 11.646], [5.076, 0.918, 18.331], [8.015, 6.242, 15.77], [5.948, 2.322, 14.968], [10.008, 5.754, 15.05]]}, "run_times": ["melt and quench of 2 cells with the learned potential PET-MAD, 64 runs (163 atoms): 2,089 to 5,390 s each on 4 vCPUs (AMD EPYC, Intel Xeon).", "r²SCAN relaxation, 128 runs (163 atoms): 116 to 1,160 s each on 16 vCPUs (AMD EPYC, Intel Xeon).", "HSE06 single point, 4 runs (163 atoms): 442 to 1,558 s each on 16 vCPUs (AMD EPYC, Intel Xeon)."]}